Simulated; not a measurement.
{"formula": "Rb2Pa(IO3)6", "space_group": "R-3", "property": "orbital make-up of the electronic states", "method": {"name": "r²SCAN, with Löwdin's projections of the states", "program": "our DFT code", "known_error": "In our tests on 61 crystals, our DFT code and VASP agreed within 0.05 eV on a centre and 1 point on a share nine times in ten, but another choice of orbitals often changes a share by 10 to 60% of itself, and typically moves a centre by 0.1 eV, or by 0.3 for an early metal's d and 0.7 for a metal's p."}, "notes": ["Our DFT code projects the states on free atoms' orbitals, made orthogonal by Löwdin's method, and our own script averages over energy, so counts and shares are approximate.", "A shell's centre is the mean energy of the middle 80% of its filled states, over all its element's atoms, and its marks are the means around their 10% and 90% points. Its count includes its share of the bonds, so a formally empty shell has one too.", "What a shell has below the lowest energy that is counted, as in the 2s bands of N, O and F, is left out, so its count can be short.", "Energies are from the valence-band top, and states are counted down to −12 eV, or −17 for Rb 4p. A shell may have gaps between its marks, so its centre is a mean and needn't be a level. Weight in a distant band can pull a mark far out, and the centre too.", "In reality the 5f states of Pa are much changed by spin–orbit coupling and by correlation, which are left out, so their figures are only a rough guide.", "The shares of the highest filled and the lowest empty state are means over any states that are degenerate with them. Those within 0.3 eV can differ, since a flatter band nearby can outweigh that state.", "The rest of the states lies in shells that aren't named, such as most elements' outer s, or in no orbital, as between the atoms. Most metals' empty p shells aren't projected on, so their neighbours' counts and shares take in part of that weight.", "The d shell of Pa is wide enough to take in part of the neighbours' states, so its weight in the filled states can be too high.", "These states are calculated without spin–orbit coupling, which would split I 5p and Rb 4p, and could mix or swap the make-up of the band edges.", "The remaining notes are on the crystal's structure and ground state.", "Few compounds of Pa have been made, so a missing competing phase is likelier than usual.", "A partly filled 5f shell has several states in r²SCAN, and a calculation can end in one that is up to 0.1 eV per atom above the lowest, with another gap and another ranking of the magnetic orders.", "r²SCAN puts the filled 5f levels of protactinium too high and the empty ones too low, so the real gap may be much wider than r²SCAN's, as it was by 1.5 to 2 eV in our tests of three dioxides.", "The ground state's two gaps alone don't show whether spin–orbit coupling has inverted the bands.", "With spin–orbit coupling a gap in r²SCAN is usually too narrow, unless the bands are inverted, so it needn't be nearer the real one than the gap without.", "r²SCAN can choose the wrong magnetic order, or give one to a crystal that really has none."], "caution": "The crystal's structure or ground state is in some doubt; see the notes after the results.", "values": {"filled_shells": {"Rb 4p": {"electrons_per_atom": 6.0, "centre_eV": -11.6, "lower_mark_eV": -11.8, "upper_mark_eV": -11.5}, "Pa 6d": {"electrons_per_atom": 1.3, "centre_eV": -6.69, "lower_mark_eV": -9.4, "upper_mark_eV": -4.7}, "Pa 5f": {"electrons_per_atom": 1.8, "centre_eV": -2.15, "lower_mark_eV": -6.8, "upper_mark_eV": 0.0}, "I 5p": {"electrons_per_atom": 2.1, "centre_eV": -8.18, "lower_mark_eV": -9.3, "upper_mark_eV": -5.6}, "O 2p": {"electrons_per_atom": 4.8, "centre_eV": -5.43, "lower_mark_eV": -8.5, "upper_mark_eV": -3.9}}, "shares_within_0.3_eV_of_the_valence_band_top_percent": {"Pa 5f": 99, "O 2p": 1}, "shares_within_0.3_eV_of_the_conduction_band_bottom_percent": {"I 5p": 52, "O 2p": 26, "Pa 5f": 5, "Pa 6d": 1, "the rest": 16}, "shares_of_the_highest_filled_state_percent": {"Pa 5f": 99}, "shares_of_the_lowest_empty_state_percent": {"I 5p": 51, "O 2p": 27, "Pa 5f": 3, "the rest": 18}, "other_spins_edge_below_the_valence_band_top_eV": 3.42, "other_spins_edge_above_the_conduction_band_bottom_eV": 0.01, "top_and_bottom_have_opposite_spins": true}, "structure": {"cell": {"a": 11.819, "c": 11.818}, "sites": [["Rb", "6c", 0, 0, 0.336], ["Pa", "3a", 0, 0, 0], ["I", "18f", 0.0075, 0.3881, 0.7874], ["O", "18f", 0.0385, 0.1642, 0.1199], ["O", "18f", 0.0414, 0.5827, 0.3493], ["O", "18f", 0.0738, 0.554, 0.12]], "relaxed_in": "r²SCAN", "starting_structure": "a guess, made by putting other elements into another crystal's structure, and relaxing or resizing it with learned potentials"}, "ground_state": {"method": "r²SCAN", "program": "our DFT code", "energy_above_hull_meV_per_atom": 29, "magnetic_order": "ferromagnetic", "kind_of_order_is_decided_in_this_method": false}, "notes_on_the_results": {"notes": ["The highest energy at which Rb 4p holds most of the states is −11.54 eV, and the next band begins 1.85 eV above that.", "The remaining notes are on the crystal's structure and ground state.", "The ground state's moments on protactinium are the spins alone, without the orbital moments that spin–orbit coupling brings. The real moments on protactinium, and their order, may be quite different, or they may vanish.", "The magnetic order is undecided, since the lowest states are too close to rank with confidence. The spins lie 7.9 Å or more apart and hardly couple, so they would be paramagnetic at all but the lowest temperatures."]}, "run_times": {"this_property": ["Our DFT code, r²SCAN single point with density of states (27 atoms, 4×4×4 k-mesh, 7×7×7 k-mesh for the density of states, spin-polarised): 2.7 min on 16 vCPUs (Intel Xeon)."]}}